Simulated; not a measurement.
{"formula": "C7H5NO5Sr", "space_group": "P-1", "property": "electric field gradients and quadrupole couplings", "method": {"name": "r²SCAN+rVV10", "program": "dft", "known_error": "In our tests on 74 crystals, 83 quadrupole couplings of various elements lay typically 10% from the measured ones, and within 25% four times in five, though small ones can be far off."}, "notes": ["The gradients are for atoms at rest. Vzz is the tensor's principal value of largest size. A coupling is the size of eQVzz/h, for the isotope's tabulated quadrupole moment Q (Stone, IAEA, INDC(NDS)-0833, 2021). A site's number counts its element's sites in the structure's order.", "Our tests had no ²H, and no ¹⁴N in a molecule. Where water or a CH₃, NH₃ or NH₄ group turns, a measured coupling is an average, and can be far smaller.", "The remaining notes are on the crystal's structure and ground state.", "The gap in r²SCAN+rVV10 is typically 20 to 30% too narrow, by our tests."], "caution": "Some of these results are doubtful; see the notes after them.", "structure": {"cell": {"a": 6.377, "b": 6.771, "c": 9.953, "alpha": 94.79, "beta": 92.14, "gamma": 118.1}, "sites": [["Sr", "2i", 0.1872, 0.3731, 0.1173], ["C", "2i", 0.0859, 0.8248, 0.1953], ["C", "2i", 0.1693, 0.8041, 0.3348], ["C", "2i", 0.1934, 0.9584, 0.4428], ["C", "2i", 0.2449, 0.925, 0.5726], ["C", "2i", 0.2754, 0.6069, 0.474], ["C", "2i", 0.2863, 0.7446, 0.5895], ["C", "2i", 0.35, 0.7045, 0.7279], ["O", "2i", 0.0493, 0.9884, 0.181], ["O", "2i", 0.0533, 0.6724, 0.1026], ["O", "2i", 0.298, 0.7976, 0.8282], ["O", "2i", 0.4577, 0.2565, 0.9651], ["O", "2i", 0.4516, 0.586, 0.735], ["N", "2i", 0.213, 0.6311, 0.3497], ["H", "2i", 0.1687, 0.1004, 0.4225], ["H", "2i", 0.2548, 0.0372, 0.6598], ["H", "2i", 0.3155, 0.4697, 0.4838], ["H", "2i", 0.377, 0.1166, 0.9048], ["H", "2i", 0.4472, 0.7714, 0.9645]], "relaxed_in": "r²SCAN+rVV10", "starting_structure": "a measured one from the Crystallography Open Database"}, "values": {"sites": {"Sr": {"Vzz_1e21_V_per_m2": -5.62, "asymmetry": 0.68, "isotope": "87Sr", "quadrupole_coupling_size_MHz": 41.4, "highest_NQR_line_MHz": 6.64}, "C1": {"Vzz_1e21_V_per_m2": 3.67, "asymmetry": 0.21}, "C2": {"Vzz_1e21_V_per_m2": 2.6, "asymmetry": 0.7}, "C3": {"Vzz_1e21_V_per_m2": 3.41, "asymmetry": 0.03}, "C4": {"Vzz_1e21_V_per_m2": 3.97, "asymmetry": 0.03}, "C5": {"Vzz_1e21_V_per_m2": 3.13, "asymmetry": 0.62}, "C6": {"Vzz_1e21_V_per_m2": 2.92, "asymmetry": 0.24}, "C7": {"Vzz_1e21_V_per_m2": 3.64, "asymmetry": 0.21}, "O1": {"Vzz_1e21_V_per_m2": -13.1, "asymmetry": 0.5, "isotope": "17O", "quadrupole_coupling_size_MHz": 8.12, "highest_NQR_line_MHz": 2.33}, "O2": {"Vzz_1e21_V_per_m2": -12.4, "asymmetry": 0.58, "isotope": "17O", "quadrupole_coupling_size_MHz": 7.67, "highest_NQR_line_MHz": 2.18}, "O3": {"Vzz_1e21_V_per_m2": -12.3, "asymmetry": 0.65, "isotope": "17O", "quadrupole_coupling_size_MHz": 7.61, "highest_NQR_line_MHz": 2.13}, "O4": {"Vzz_1e21_V_per_m2": -12.8, "asymmetry": 0.88, "isotope": "17O", "quadrupole_coupling_size_MHz": 7.93, "highest_NQR_line_MHz": 2.14}, "O5": {"Vzz_1e21_V_per_m2": -13.8, "asymmetry": 0.38, "isotope": "17O", "quadrupole_coupling_size_MHz": 8.54, "highest_NQR_line_MHz": 2.5}, "N": {"Vzz_1e21_V_per_m2": -9.04, "asymmetry": 0.28, "Vzz_axis": "at 59° to its shortest bond (to C)", "isotope": "14N", "quadrupole_coupling_size_MHz": 4.47, "highest_NQR_line_MHz": 3.66}, "H1": {"Vzz_1e21_V_per_m2": 2.93, "asymmetry": 0.03, "isotope": "2H", "quadrupole_coupling_size_MHz": 0.202, "highest_NQR_line_MHz": 0.153}, "H2": {"Vzz_1e21_V_per_m2": 2.8, "asymmetry": 0.04, "isotope": "2H", "quadrupole_coupling_size_MHz": 0.194, "highest_NQR_line_MHz": 0.147}, "H3": {"Vzz_1e21_V_per_m2": 2.83, "asymmetry": 0.05, "isotope": "2H", "quadrupole_coupling_size_MHz": 0.196, "highest_NQR_line_MHz": 0.149}, "H4": {"Vzz_1e21_V_per_m2": 3.9, "asymmetry": 0.09, "isotope": "2H", "quadrupole_coupling_size_MHz": 0.27, "highest_NQR_line_MHz": 0.209}, "H5": {"Vzz_1e21_V_per_m2": 2.82, "asymmetry": 0.14, "isotope": "2H", "quadrupole_coupling_size_MHz": 0.195, "highest_NQR_line_MHz": 0.153}}}, "ground_state": {"method": "r²SCAN+rVV10", "program": "dft", "energy_above_hull_meV_per_atom": 161, "magnetic_order": "none"}, "notes_on_the_results": {"notes": ["By Löwdin's projections, N's p orbital along the axis of Vzz holds 1.57 electrons, and the two across it 1.16 each on average. These counts move charge from anions to cations, so they compare only between sites with like neighbours, and to about 0.03 electron. In our tests such counts followed large changes of a gradient, but not always those of about 10%.", "Where the asymmetry is near 1, Vzz's sign and axis say little."]}, "run_times": {"this_property": ["r²SCAN+rVV10 single point with electric field gradients (38 atoms, 120 k-points): 20 s on 16 vCPUs (AMD EPYC).", "r²SCAN+rVV10 single point (38 atoms, 120 k-points): 29 s on 16 vCPUs (AMD EPYC).", "Together these used 13 vCPU-minutes."]}}